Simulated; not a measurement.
{"formula": "Ba2YSbO6", "space_group": "Fm-3m", "property": "point defect", "of": {"defect": "Ba vacancy"}, "method": {"name": "r²SCAN supercell at one k-point, searched from several starting structures in PBEsol, corrected for its size, and set against HSE06's band edges", "program": "VASP 6.6.1, with our DFT code for the band edges and the permittivity, and pydefect 0.10.1 for the correction", "known_error": "This sort of defect wasn't checked systematically, but donors' levels deeper than 0.1 eV were 0.4 eV from measured ones on average, and anion vacancies' 0.6 eV, and localised holes were up to 0.8 eV too deep; formation energies were 0.5 eV off for Schottky and Frenkel pairs, nearly all in halides, and a like calculation of neutral oxygen vacancies was 0.8 eV off."}, "notes": ["At a charge of 0 or above, the vacancy's holes can bond the anions around it in many ways. So further starting structures brought those anions together, or moved one towards the empty site. The most promising new structures, if any, were also relaxed in r²SCAN, and count where it finds them clearly lower. A still lower one isn't ruled out.", "The remaining notes are on the crystal's structure and ground state.", "The gap in r²SCAN is typically 20 to 30% too narrow, by our tests."], "caution": "Some of these results are doubtful; see the notes after them.", "values": {"host_band_gap_eV": 5.72, "stable_charges": [0, -1, -2], "further_charges_may_be_stable": true, "transition_levels": [{"charges": "0/-1", "above_valence_band_eV": null, "below_conduction_band_eV": null}, {"charges": "-1/-2", "above_valence_band_eV": 0.79, "below_conduction_band_eV": 4.93, "kind": "hole localised at the defect"}], "formation_energy_with_fermi_level_at_valence_band_top_eV": {"+2": 4.62, "0": null, "-1": 4.71, "-2": 5.5}, "formation_energy_with_fermi_level_in_mid_gap_eV": -0.22, "growth_for_these_energies": {"favours_the_defect": "most", "chemical_potentials_from_elements_at_0_K_eV": {"Ba": -5.74}, "in_equilibrium_with": ["O₂ gas at 1000 K and 1 bar", "solid Y₃SbO₇ from the Materials Project", "solid BaSb₂O₆ from the Materials Project"]}, "opposite_growth": {"chemical_potentials_from_elements_at_0_K_eV": {"Ba": -2.27}, "in_equilibrium_with": ["solid Ba₄YSbO₈ (structure by analogy)", "solid Ba₃Sb₄O from the Materials Project", "solid BaY₂O₄ from the Materials Project"], "adds_to_formation_energy_eV": 3.47}, "unpaired_electrons": {"-1": 1, "-2": 0}, "capture_of_a_carrier": {"charge_before": -1, "captures": "electron", "zero_phonon_line_eV": 4.93, "relaxation_energy_eV": 0.99, "mean_phonon_energy_meV": 51, "huang_rhys_factor": 19.3, "classical_barrier_to_nonradiative_capture_eV": 3.94, "emission_peak_if_radiative_eV": 3.94, "emission_width_at_300_K_eV": 0.61}}, "structure": {"cell": {"a": 8.434}, "sites": [["Ba", "8c", 0.25, 0.25, 0.25], ["Y", "4a", 0, 0, 0], ["Sb", "4b", 0.5, 0.5, 0.5], ["O", "24e", 0.2639, 0, 0]], "relaxed_in": "r²SCAN", "starting_structure": "a calculated one from the Materials Project"}, "ground_state": {"method": "r²SCAN", "program": "our DFT code", "energy_above_hull_meV_per_atom": 0, "magnetic_order": "none"}, "notes_on_the_results": {"notes": ["Charges from +2 to −2 were calculated, in a supercell of 60 atoms whose images lie 10.3 Å apart. There, at one mean-value k-point, away from Γ, VASP relaxed 22 defect structures with PBEsol, and then, with r²SCAN, the best at each charge that the defect held. A relaxation stops, often at its first step in the second functional, once it is predicted to gain under 4 meV more in the first or 8 meV in the second, and that gain is counted. One that runs out of steps may have up to 50 meV left. The size correction (after Kumagai and Oba) uses a static permittivity of 22.", "Aligned by the mean electrostatic potential, HSE06's valence-band top lies 0.79 eV below r²SCAN's, and its conduction-band bottom 0.27 eV above r²SCAN's, whose gap is 4.67 eV with the supercell's settings. These values leave out spin–orbit coupling, which hardly changes the ground state's gap. Unless it is said below, a deep level stays put while those edges move, so its depth changes by that edge's shift.", "The level (0/−1) isn't given: a further hole may well be held like the one before it, but this method can't show how deeply. At the level (−1/−2) the hole is localised on a single O (one with 3 Ba, 1 Sb and 1 Y neighbours). Its energy is taken from the orbital that it empties, in the distorted cell with that orbital filled, since r²SCAN would spread it out, and moves with the valence-band top from r²SCAN to HSE06.", "At a charge of −2, its 12 nearest O (at first 2.98 Å away) move about 0.15 Å outwards. At a charge of +2, its 12 nearest O (at first 2.98 Å away) move by up to 0.3 Å outwards and 0.5 Å inwards, and 4 atoms have between them formed 2 O–O bonds of 1.54 Å. At a charge of −1 the defect has the localised hole. 66% of its orbital is on one O. The O's bond to Sb, of 1.98 Å, lengthens by 0.05 Å, its bond to Y, of 2.20 Å, lengthens by 0.11 Å, and its 3 bonds to Ba, of 2.87 to 2.97 Å, lengthen by between 0.05 and 0.24 Å.", "At a charge of 0 it or the atoms near it can rearrange, but the best such structure that was found misses being stable by 0.15 eV where it comes nearest: its 12 nearest O (at first 2.98 Å away) move by up to 0.2 Å outwards and 0.5 Å inwards, and two O have formed a bond of 1.54 Å.", "At a charge of −1 the defect can capture an electron from the conduction-band bottom, which frees 4.93 eV. The atoms then move, by 2.4 amu^½ Å in mass-weighted distance, and give 0.99 eV to phonons, so the emission peaks at 3.94 eV. Of that relaxation, 0.44 eV is the correction for the cell's size, mostly for the ions' polarisation beyond it. The motion and its forces are only those within the cell. By the forces that set off that motion, the phonons' mean energy is 51 meV, and so the Huang–Rhys factor is 19. That makes the band 0.53 eV wide at half its height in the cold, and 0.61 eV at 300 K. The two states' parabolas cross 3.9 eV up, which is the classical barrier to capture without light. Any error in HSE06's gap passes into these energies. Stiff modes rule the phonons' mean energy, so the Huang–Rhys factor is a lower bound. The electron is taken from its band's edge, though by this method it first traps itself in this crystal, by 0.74 eV, which would lower the zero-phonon line by as much. In our tests in GaN, this method's emission peaks were 0.15 to 0.9 eV too low.", "These further numbers aren't settled. By r²SCAN's own states, at +2, 0 and −2, without the trapped one, (+2/0) lies 0.09 eV above the valence-band top, and (0/−2) lies 0.35 eV above the valence-band top.", "With the Fermi level at the valence-band top, Y on Ba's site and a distant vacancy of Y together cost 2.3 eV less, so there this vacancy may turn into such a pair. By this method a hole also traps itself in the perfect crystal, by 0.37 eV, so no more than the rest of its depth binds it to the defect. Whether a charge more positive than 0 is stable isn't known, since that turns on an energy that this method can't give.", "These numbers aren't settled, and are only for information. With the Fermi level at the valence-band top, the formation energy came out at 4.64 eV or less at a charge of 0. A bound isn't a run's energy, but that of the next charge with a weakly bound carrier added.", "O₂ is taken as no richer than at 1000 K and 1 bar, and all else is at 0 K. With the Fermi level less than 2.97 eV below the conduction-band bottom its energy is below zero, so it would form until it had pushed the Fermi level back.", "HSE06 often makes so wide a gap too narrow, by a few tenths of an eV or, in the widest, by over 2 eV, so levels may lie further from one edge or both than is given, and one just inside the true gap may be missed. The edges' error also passes into the formation energies of charged states, and of those with a shallow or localised carrier."]}, "run_times": {"this_property": ["Our DFT code, HSE06 single point with band energies (10 atoms, 4×4×4 k-mesh, bands at 1 k-point): 16 s on 16 vCPUs (AMD EPYC).", "Our DFT code, r²SCAN single point with band energies (10 atoms, 5×5×5 k-mesh, bands at 4 k-points): 8 s on 4 vCPUs (Intel Xeon).", "Our DFT code, r²SCAN DFPT Γ-point phonons, permittivity and Born charges with their ground state (10 atoms, 4×4×4 k-mesh, further k-points of its own for the field's response): 40 s on 4 vCPUs (AMD EPYC).", "pydefect, finite-size charge corrections, 25 runs: 2 to 6 s each on 4 vCPUs, summing to 69 s.", "Its runs, timed or not, include those on the perfect crystal, and any on an element, but not those behind its hull of competing phases."]}}